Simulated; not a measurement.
{"formula": "AgInTe2", "space_group": "I-42d", "property": "point defect", "of": {"defect": "Te on In's site"}, "method": {"name": "r²SCAN+rVV10 supercell at one k-point, searched from several starting structures in PBEsol, corrected for its size, and set against HSE06's band edges", "program": "VASP 6.6.1, with our DFT code for the band edges and the permittivity, and pydefect 0.10.1 for the correction", "known_error": "This sort of defect wasn't checked systematically, but donors' levels deeper than 0.1 eV were 0.4 eV from measured ones on average, and anion vacancies' 0.6 eV; formation energies were 0.5 eV off for Schottky and Frenkel pairs, nearly all in halides, and a like calculation of neutral oxygen vacancies was 0.8 eV off."}, "notes": ["Charges from +3 to −1 were calculated, in a supercell of 48 atoms whose images lie 12.1 Å apart. There, at one mean-value k-point, away from Γ, VASP relaxed 17 defect structures with PBEsol, and then, with r²SCAN+rVV10, the best at each charge that the defect held. A relaxation stops, often at its first step in the second functional, once it is predicted to gain under 4 meV more in the first or 8 meV in the second, and that gain is counted. One that runs out of steps may have up to 50 meV left. The size correction (after Kumagai and Oba) uses a static permittivity of 11.9 to 12.6 by axis.", "Only the nearest neighbours are listed, so longer bonds may be left out.", "The remaining notes are on the crystal's structure and ground state.", "r²SCAN+rVV10 puts Cu's and Ag's filled d levels too high, so such a compound's gap is typically 0.6 to 1.1 eV too narrow, and can close.", "With spin–orbit coupling a gap in r²SCAN+rVV10 is usually too narrow, so it needn't be nearer the real one than the gap without."], "caution": "Some of these results are doubtful; see the notes after them.", "structure": {"cell": {"a": 6.476, "c": 12.758}, "sites": [["Ag", "4a", 0, 0, 0], ["In", "4b", 0, 0, 0.5], ["Te", "8d", 0.2457, 0.25, 0.125]], "relaxed_in": "r²SCAN+rVV10", "starting_structure": "a measured one from the Crystallography Open Database"}, "values": {"host_band_gap_eV": 0.99, "stable_charges": [1, 0, -1], "transition_levels": [{"charges": "+1/0", "above_valence_band_eV": 0.35, "below_conduction_band_eV": 0.64}, {"charges": "0/-1", "above_valence_band_eV": 0.64, "below_conduction_band_eV": 0.35}], "formation_energy_with_fermi_level_at_valence_band_top_eV": {"+1": 1.06, "0": 1.42, "-1": 2.06}, "formation_energy_with_fermi_level_in_mid_gap_eV": 1.42, "growth_for_these_energies": {"favours_the_defect": "most", "chemical_potentials_from_elements_at_0_K_eV": {"Te": 0.0, "In": -1.18}, "in_equilibrium_with": ["elemental Te", "solid Ag₂Te from our own calculations"]}, "opposite_growth": {"chemical_potentials_from_elements_at_0_K_eV": {"Te": -0.42, "In": -0.45}, "in_equilibrium_with": ["elemental Ag", "solid InTe (structure by analogy)"], "adds_to_formation_energy_eV": 1.15}, "unpaired_electrons": {"+1": 0, "0": 1, "-1": 0}, "capture_of_a_carrier": {"charge_before": 1, "captures": "electron", "zero_phonon_line_eV": 0.64, "relaxation_energy_eV": 0.65, "mean_phonon_energy_meV": 11, "huang_rhys_factor": 56.7, "classical_barrier_to_nonradiative_capture_eV": 0.0, "emission_peak_if_radiative_eV": null, "emission_width_at_300_K_eV": null}}, "ground_state": {"method": "r²SCAN+rVV10", "program": "our DFT code", "energy_above_hull_meV_per_atom": 0, "magnetic_order": "none"}, "notes_on_the_results": {"notes": ["Aligned by the mean electrostatic potential, HSE06's valence-band top lies 0.27 eV below r²SCAN+rVV10's, and its conduction-band bottom 0.18 eV above r²SCAN+rVV10's, whose gap is 0.54 eV with the supercell's settings. These values leave out spin–orbit coupling, which narrows the ground state's gap by 0.19 eV. Unless it is said below, a deep level stays put while those edges move, so its depth changes by that edge's shift.", "At a charge of +1, it has 4 Te at 2.95 Å, where In had 4 Te at 2.81 Å. At a charge of 0, with one unpaired electron and 74% of the atoms' spin on two Te, it has 4 Te at 2.93 to 3.39 Å, where In had 4 Te at 2.81 Å, and lies 0.7 Å off the site. At a charge of −1, it has 3 Te at 2.92 to 2.98 Å, where In had 4 Te at 2.81 Å, and lies 1.1 Å off the site.", "At a charge of +1 the defect can capture an electron from the conduction-band bottom, which frees 0.64 eV. The atoms then move, by 10.0 amu^½ Å in mass-weighted distance, and give 0.65 eV to phonons, which is more than that, so it gives off no light. Of that relaxation, 0.03 eV is the correction for the cell's size, mostly for the ions' polarisation beyond it. The motion and its forces are only those within the cell. By the forces that set off that motion, the phonons' mean energy is 11 meV, and so the Huang–Rhys factor is 57. The two states' parabolas cross 0.00 eV up, which is the classical barrier to capture without light. Any error in HSE06's gap passes into these energies. Stiff modes rule the phonons' mean energy, so the Huang–Rhys factor is a lower bound. In our tests in GaN, this method's emission peaks were 0.15 to 0.9 eV too low.", "Not every starting structure settled in the search for a distortion that traps an electron at a charge of +1, so a lower state at a charge of 0 may have been missed.", "These further numbers aren't settled. At a charge of 0 the search for a trapped electron found one that is bound by 0.55 eV, but its level reached the gap's other edge, where this method can't follow it. The distortion that traps the electron costs 0.26 eV, so that its light would peak at 0.18 eV."]}, "run_times": {"this_property": ["Our DFT code, r²SCAN single point, 2 runs (8 atoms): 7 s (32 k-points) and 9 s (147 k-points) on 4 vCPUs (Intel Xeon 6975P-C).", "Our DFT code, r²SCAN single point with band energies, 3 runs (8 atoms): from 8 s (5×5×5 k-mesh, bands at 3 k-points) to 17 s (5×5×5 k-mesh, bands at 61 k-points) on 4 vCPUs, summing to 37 s.", "Our DFT code, HSE06 single point, 2 runs (8 atoms, 75 k-points): 43 to 45 s each on 16 vCPUs (AMD EPYC).", "Our DFT code, r²SCAN DFPT Γ-point phonons, permittivity and Born charges with their ground state (8 atoms, 147 k-points, 147-point k-mesh for the density and further k-points of its own for the field's response): 68 s on 16 vCPUs (AMD EPYC).", "pydefect, finite-size charge corrections, 26 runs: 2 to 4 s each on 4 vCPUs, summing to 67 s.", "Its runs, timed or not, include those on the perfect crystal, and any on an element, but not those behind its hull of competing phases."]}}